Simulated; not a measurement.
{"formula": "BaNi2P4", "space_group": "I4/mmm", "property": "orbital make-up of the electronic states", "method": {"name": "r²SCAN, with Löwdin's projections of the states", "program": "our DFT code", "known_error": "In our tests on 61 crystals, our DFT code and VASP agreed within 0.05 eV on a centre and 1 point on a share nine times in ten, but another choice of orbitals often changes a share by 10 to 60% of itself, and typically moves a centre by 0.1 eV, or by 0.3 for an early metal's d and 0.7 for a metal's p."}, "notes": ["Our DFT code projects the states on free atoms' orbitals, made orthogonal by Löwdin's method, and our own script averages over energy, so counts and shares are approximate.", "A shell's centre is the mean energy of the middle 80% of its filled states, over all its element's atoms, and its marks are the means around their 10% and 90% points. Its count includes its share of the bonds, so a formally empty shell has one too.", "Energies are from the Fermi level, and states are counted down to −12 eV, or −17 for Ba 5p and P 3p. A shell may have gaps between its marks, so its centre is a mean and needn't be a level. Weight in a distant band can pull a mark far out, and the centre too.", "Densities of states are of both spins, and are converged to about 5%, except beside narrow peaks and in dips. Those at the Fermi level are averaged over about 0.1 eV, so beside a steep edge they take in its tail.", "The rest of the states lies in shells that aren't named, such as most elements' outer s, or in no orbital, as between the atoms. Most metals' empty p shells aren't projected on, so their neighbours' counts and shares take in part of that weight.", "The empty d shell of Ba is projected on for the shares, and not for the counts.", "The d shell of Ba is wide enough to take in part of the neighbours' states, so its weight at the Fermi level can be too high.", "These states are calculated without spin–orbit coupling, which would split Ba 5p."], "structure": {"cell": {"a": 6.538, "c": 5.744}, "sites": [["Ba", "2a", 0, 0, 0], ["Ni", "4d", 0, 0.5, 0.25], ["P", "8j", 0.257, 0.5, 0]], "relaxed_in": "r²SCAN", "starting_structure": "a calculated one from the Materials Project"}, "values": {"filled_shells": {"Ba 5p": {"electrons_per_atom": 6.0, "centre_eV": -13.36, "lower_mark_eV": -14.1, "upper_mark_eV": -11.8}, "Ni 3d": {"electrons_per_atom": 8.9, "centre_eV": -2.38, "lower_mark_eV": -4.3, "upper_mark_eV": -0.9}, "P 3p": {"electrons_per_atom": 3.8, "centre_eV": -4.55, "lower_mark_eV": -9.3, "upper_mark_eV": -1.2}}, "states_at_the_fermi_level_per_eV_per_atom": 0.37, "mean_states_per_eV_per_atom_in_ranges_from_the_fermi_level": {"−1.5 to 0 eV": 0.6, "−0.3 to 0 eV": 0.48, "0 to 0.3 eV": 0.32, "0 to 1.5 eV": 0.28}, "shares_at_the_fermi_level_percent": {"Ni 3d": 41, "P 3p": 41, "Ba 5d": 6, "the rest": 11}, "states_at_the_fermi_level_per_eV_per_atom_of_its_element": {"Ba 5d": 0.17, "Ni 3d": 0.54, "P 3p": 0.27}}, "ground_state": {"method": "r²SCAN", "program": "our DFT code", "energy_above_hull_meV_per_atom": 0, "magnetic_order": "none"}, "notes_on_the_results": {"notes": ["Within 1.5 eV of the Fermi level the density of states, per eV and atom and averaged over about 0.1 eV, is highest (0.90) at −1.05 eV. It stays above half of that from −1.88 to −0.08 eV. Within 1.5 eV of the Fermi level it is lowest (0.14) at +0.95 eV."]}, "run_times": {"this_property": ["Our DFT code, r²SCAN single point with density of states, 2 runs (7 atoms, 8×8×8 k-mesh, 15×15×15 k-mesh for the density of states): 9 to 13 s each on 16 vCPUs (AMD EPYC).", "Of these, the runs added for the analysis of the shells used 3.5 vCPU-minutes.", "Of these, the runs added for the analysis of the Fermi level used 2.4 vCPU-minutes."]}}